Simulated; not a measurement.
{"formula": "Ca2AgAu4Ge3", "space_group": "P-4m2", "property": "electric field gradients and quadrupole couplings", "method": {"name": "r²SCAN", "program": "dft", "known_error": "In our tests on 74 crystals, 83 quadrupole couplings of various elements lay typically 10% from the measured ones, and within 25% four times in five, though small ones can be far off."}, "notes": ["Spin–orbit coupling is left out, which can move the gradients at and beside Au. In our tests it moved some heavy elements' by next to nothing, and Bi's in Bi₂Se₃ by over half."], "caution": "Some of these results are doubtful; see the notes after them.", "values": {"sites": null}, "structure": {"cell": {"a": 4.363, "c": 10.937}, "sites": [["Ca", "2g", 0, 0.5, 0.257], ["Ag", "1a", 0, 0, 0], ["Au", "1c", 0.5, 0.5, 0.5], ["Au", "1d", 0, 0, 0.5], ["Au", "2g", 0, 0.5, 0.8554], ["Ge", "1b", 0.5, 0.5, 0], ["Ge", "2g", 0, 0.5, 0.6311]], "relaxed_in": "r²SCAN", "starting_structure": "a calculated one from the Alexandria database"}, "ground_state": {"method": "r²SCAN", "program": "dft", "energy_above_hull_meV_per_atom": 68, "magnetic_order": "none"}, "notes_on_the_results": {"notes": ["The gradients are for atoms at rest. Vzz is the tensor's principal value of largest size, in 10²¹ V/m², and η its asymmetry. C_Q is the size of eQVzz/h, for ¹⁹⁷Au, which has spin 3/2 and Q = +547 mb (Stone, IAEA, INDC(NDS)-0833, 2021). A site's number counts its element's sites in the structure's order. None is given as a value, since a gradient at Au didn't settle.", "At Au1, Vzz = −2.63 along c and η = 0, so ¹⁹⁷Au has C_Q = 34.8 MHz and its NQR line at 17.4 MHz.", "The gradient at Au2 didn't settle, since its Vzz of about −1.41 changes by 0.38 on a coarser mesh of k-points.", "At Au3, Vzz = +17.6 at right angles to c and η = 0.48, so ¹⁹⁷Au has C_Q = 232 MHz and its NQR line at 120 MHz.", "By Löwdin's projections, Au1's d orbitals hold 9.62 electrons, and dxy + dx²−y² − (dxz + dyz)/2 − dz² is +0.02, with z along the axis of Vzz; Au3's d orbitals hold 9.63 electrons, and dxy + dx²−y² − (dxz + dyz)/2 − dz² is −0.05, with z along the axis of Vzz. These counts move charge from anions to cations, so they compare only between sites with like neighbours, and to about 0.03 electron. A positive imbalance makes Vzz more positive, but uneven p orbitals, which aren't counted, often outweigh it.", "Vzz at other sites: Ca +0.69, Ag +4.44, Ge1 −0.63, Ge2 +0.73. Vzz at Ge1 is unsure, since it changes much with the k-points.", "At another element's site that isn't called unsure, a coarser mesh of k-points may change the gradient by up to a quarter, or by 0.04 × 10²¹ V/m² where it is small."]}, "run_times": {"this_property": ["r²SCAN single point with electric field gradients, 2 runs (10 atoms, 800 eV cutoff): 49 s (968 k-points) and 86 s (1,960 k-points) on 16 vCPUs (AMD EPYC).", "r²SCAN single point (10 atoms, 432 k-points): 42 s on 4 vCPUs (AMD EPYC).", "Together these used 39 vCPU-minutes."]}}